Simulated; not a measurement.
{"formula": "Th(SO4)(OH)2", "space_group": "Pnma", "property": "electric field gradients and quadrupole couplings", "method": {"name": "r²SCAN", "program": "dft", "known_error": "In our tests on 74 crystals, 83 quadrupole couplings of various elements lay typically 10% from the measured ones, and within 25% four times in five, though small ones can be far off."}, "notes": ["The gradients are for atoms at rest. Vzz is the tensor's principal value of largest size. A coupling is the size of eQVzz/h, for the isotope's tabulated quadrupole moment Q (Stone, IAEA, INDC(NDS)-0833, 2021). A site's number counts its element's sites in the structure's order.", "Spin–orbit coupling is left out, which can move the gradients at and beside Th. In our tests it moved some heavy elements' by next to nothing, and Bi's in Bi₂Se₃ by over half.", "We haven't compared a gradient at Th with measurement, so the known error doesn't cover it.", "Our tests had no ²H. Where water or a CH₃, NH₃ or NH₄ group turns, a measured coupling is an average, and can be far smaller.", "The remaining notes are on the crystal's structure and ground state.", "The gap in r²SCAN is typically 20 to 30% too narrow, by our tests."], "values": {"sites": {"Th": {"Vzz_1e21_V_per_m2": 20.5, "asymmetry": 0.1, "isotope": "229Th", "quadrupole_coupling_size_MHz": 1543, "highest_NQR_line_MHz": 462}, "H": {"Vzz_1e21_V_per_m2": 4.18, "asymmetry": 0.03, "isotope": "2H", "quadrupole_coupling_size_MHz": 0.289, "highest_NQR_line_MHz": 0.219}, "S": {"Vzz_1e21_V_per_m2": 0.46, "asymmetry": 0.79, "isotope": "33S", "quadrupole_coupling_size_MHz": 0.765, "highest_NQR_line_MHz": 0.42}, "O1": {"Vzz_1e21_V_per_m2": 13.8, "asymmetry": 0.11, "Vzz_axis": "towards a neighbouring S", "isotope": "17O", "quadrupole_coupling_size_MHz": 8.54, "highest_NQR_line_MHz": 2.56}, "O2": {"Vzz_1e21_V_per_m2": 13.7, "asymmetry": 0.1, "Vzz_axis": "towards a neighbouring S", "isotope": "17O", "quadrupole_coupling_size_MHz": 8.47, "highest_NQR_line_MHz": 2.54}, "O3": {"Vzz_1e21_V_per_m2": 11.5, "asymmetry": 0.2, "Vzz_axis": "towards a neighbouring H", "isotope": "17O", "quadrupole_coupling_size_MHz": 7.12, "highest_NQR_line_MHz": 2.12}, "O4": {"Vzz_1e21_V_per_m2": 13.8, "asymmetry": 0.11, "Vzz_axis": "towards a neighbouring S", "isotope": "17O", "quadrupole_coupling_size_MHz": 8.56, "highest_NQR_line_MHz": 2.56}}}, "structure": {"cell": {"a": 11.752, "b": 6.065, "c": 7.11}, "sites": [["Th", "4c", 0.0633, 0.25, 0.1484], ["H", "8d", 0.1603, -0.0178, 0.8338], ["S", "4c", 0.3609, 0.25, 0.948], ["O", "4c", 0.272, 0.25, 0.0956], ["O", "4c", 0.4735, 0.25, 0.0375], ["O", "8d", 0.0881, 0.5023, 0.8979], ["O", "8d", 0.1539, 0.5516, 0.3297]], "relaxed_in": "r²SCAN", "starting_structure": "a measured one from the Crystallography Open Database"}, "ground_state": {"method": "r²SCAN", "program": "dft", "energy_above_hull_meV_per_atom": 0, "magnetic_order": "none"}, "notes_on_the_results": {"notes": ["By Löwdin's projections, O1's p orbital along the axis of Vzz holds 1.44 electrons, and the two across it 1.78 each on average; O2's p orbital along the axis of Vzz holds 1.44 electrons, and the two across it 1.77 each on average; O4's p orbital along the axis of Vzz holds 1.44 electrons, and the two across it 1.78 each on average. These counts move charge from anions to cations, so they compare only between sites with like neighbours, and to about 0.03 electron. In our tests such counts followed large changes of a gradient, but not always those of about 10%."]}, "run_times": {"this_property": ["r²SCAN single point with electric field gradients (40 atoms, 72 k-points): 14 s on 16 vCPUs (AMD EPYC).", "r²SCAN single point (40 atoms, 72 k-points): 26 s on 16 vCPUs (AMD EPYC).", "Together these used 11 vCPU-minutes."]}}